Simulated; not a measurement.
{"formula": "NaNpBr5", "space_group": "C2/c", "property": "magnetic ground state among collinear orders", "method": {"name": "r²SCAN+rVV10", "program": "dft", "known_error": "On compounds of Ce, Yb and the actinides in our tests, it told rightly whether a magnet has a net moment or is an antiferromagnet in 29 of 41, and gave moments to 30 of 43 that have no magnetic order."}, "notes": ["The moments are spins alone, and a site's is that within a sphere whose radius is about 0.4 of its atom's shortest bond.", "A label such as Br2 counts that element's sites, in the structure's order.", "The values with spin–orbit coupling rest on a further run, with no atom moved and the spins started along c. All the others leave it out. A small change in an actinide's spin doesn't show that the coupling matters little.", "A partly filled 5f shell has several states in r²SCAN, and a calculation can end in one that is up to 0.1 eV per atom above the lowest, with another gap and another ranking of the magnetic orders.", "The moments on neptunium are the spins alone, without the orbital moment, which opposes the spin and is usually as large or larger. The real moments on neptunium, and their order, may be quite different, or they may vanish.", "r²SCAN puts the filled 5f levels of neptunium too high and the empty ones too low, so the real gap may be much wider than r²SCAN's, as it was by 1.5 to 2 eV in our tests of three dioxides.", "With spin–orbit coupling a gap in r²SCAN+rVV10 is usually too narrow, so it needn't be nearer the real one than the gap without."], "caution": "Some of these results are doubtful; see the notes after them.", "structure": {"cell": {"a": 10.369, "b": 9.062, "c": 10.98, "beta": 114.38}, "sites": [["Na", "4e", 0, 0.0914, 0.25], ["Np", "4c", 0.25, 0.25, 0], ["Br", "4e", 0, 0.746, 0.25], ["Br", "8f", 0.0921, 0.3361, 0.1316], ["Br", "8f", 0.1956, 0.0394, 0.5255]], "relaxed_in": "r²SCAN+rVV10", "starting_structure": "a calculated one from the Alexandria database"}, "values": {"magnetic_order": "antiferromagnetic", "kind_of_order_is_decided_in_this_method": true, "net_moment_μB_per_formula_unit": 0.0, "site_moments_μB": {"Np": [2.96, -2.96], "Br2": [0.04, -0.04], "Br3": [0.04, -0.04]}, "with_spin_orbit": {"sizes_of_spin_moments_μB": {"Np": 2.81}}, "without_it_on_the_same_k_points": {"sizes_of_spin_moments_μB": {"Np": 2.96}}, "list_of_orders": [{"order": "spins opposed in all of the Np–Np pairs at 5.79 Å and all at 6.89 Å", "energy_meV_per_magnetic_atom": -2.5}, {"order": "the ground state's order (spins opposed in all of the Np–Np pairs at 5.79 Å and none at 6.89 Å)", "energy_meV_per_magnetic_atom": -2.5}, {"order": "spins opposed in half of the Np–Np pairs at 5.79 Å and all at 6.89 Å", "energy_meV_per_magnetic_atom": -1.5}, {"order": "spins opposed in half of the Np–Np pairs at 5.79 Å and half at 6.89 Å", "energy_meV_per_magnetic_atom": -1.3}, {"order": "parallel spins", "energy_meV_per_magnetic_atom": 0}]}, "ground_state": {"method": "r²SCAN+rVV10", "program": "dft", "energy_above_hull_meV_per_atom": 48}, "notes_on_the_results": {"notes": ["By their coarse meshes of k-points, the list's energies can be several meV off.", "The crystal's relaxation moved far from the starting structure.", "Spins are opposed in all of the Np–Np pairs at 5.79 Å and in none at 6.89 Å. The spins form alternating (001) layers, 5.0 Å apart. The pairs that Br bridges at over 140° are Np–Br–Np at 5.79 Å (179°), all opposed.", "This is the lowest state found from 13 collinear starts. The list's distances and energies, per Np, are from rougher runs with fewer k-points, on the structure relaxed from parallel spins. With the full k-points, and relaxed only where that promised a gain, this state lies 2.4 meV per Np below parallel spins. Relaxing this order promised next to no gain, so its structure is the one to which the parallel start relaxed. The list leaves out further states, from −1.3 up."]}}